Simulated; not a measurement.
{"material": "amorphous Sc₀.₇Ge₀.₃O₁.₆₅ on GaN", "family": "amorphous insulators on GaN and silicon carbide", "design": {"channel": "GaN", "host": "Sc", "guest": "Ge", "share": 0.3, "nitrogen": 0}, "what": "one cell of amorphous Sc₀.₇Ge₀.₃O₁.₆₅", "formula": "Sc28Ge12O66", "method": "Quenched from the melt with the learned potential PET-MAD, which also gave the vibrations, and relaxed with its cell in r²SCAN (our DFT code). The gap with vibrations is from one snapshot, so its difference from the gap at rest is noisy. A gap is at Γ. It passes over one filled level for every 20 anions, and up to as many empty ones that are spread over fewer than ten atoms. Our DFT code is version 0.2.0, and VASP is version 6.6.1, in our patched build r10. PET-MAD gives forces in two ways, as the gradient of its energy and by a quicker direct prediction, which needn't agree with it. This cell was quenched with the gradient, and the glasses in the method's own check against measurements with the direct forces. The optical permittivity is from r²SCAN in VASP.", "check_against_measurements": {"summary": "Barriers for holes were compared with 18 photoemission values from three groups, mostly of simple oxides on GaN. A change of insulator within one group's values was 0.63 eV off, against 1.03 eV for predicting no change, but among the metal oxides alone it was hardly better than predicting no change. Barriers for electrons failed the same check (1.6 eV off, no better than no change), and oxynitrides, the interface's own dipole and the other properties are unchecked.", "properties": {"barrier for holes": {"bar": "missed, with an error in a change of 0.63 eV, where 0.5 was allowed and predicting no change gives 1.03", "least_change_taken_as_resolved": "0.65 eV"}}, "failed": {"barrier for electrons": "an error in a change of 1.63 eV, against a bar of 0.50 and 1.60 for predicting no change"}}, "known_limit": "Against 12 measured cases on GaN and SiC, ten of this method's conduction edges were within about 0.8 eV, as often high as low. MgO's was about 3 eV too low, and that of an oxide of Al and Ti 1.5 eV too high. So a change in the barrier for electrons between insulators was no better than predicting none.", "caveats": ["By our own rule, a cell is partly crystallised if its cations' strongest Bragg peak is over half a perfect crystal's. Glassy ones have 0.15 to 0.4 of it, and some lie between.", "The hybrid's gaps of these glasses can miss those of real films by about 2 eV either way. Silica's is 9.9 eV against a measured 8.9 (Afanas'ev and Stesmans, 2000), and MgO's barriers on GaN are 2.3 eV for holes and 0.1 for electrons, against a measured 1.2 and 2.8 (Supardan and colleagues, 2019)."], "quench_ps": 14.7, "partly_crystallised": false, "density_g_cm3": 3.813, "optical_permittivity_zz": 3.687, "gap_ev": {"r2scan": 4.022, "hse06": 5.121, "dielectric_dependent_pbe0": 6.075, "dielectric_dependent_pbe0_with_vibrations": 5.559}, "cations": {"Ge": {"anions_around": 4.25, "median_bond_angstrom": 1.77}, "Sc": {"anions_around": 5.893, "median_bond_angstrom": 2.111}}, "largest_force_left_ev_angstrom": 0.053, "structure_from_learned_potential": {"lattice_angstrom": [[11.177, 0.0, 0.0], [0.0, 11.177, 0.0], [0.0, 0.0, 11.177]], "sites_fractional": [["Sc", 0.006, 0.3205, 0.9982], ["Sc", 0.271, 0.6671, 0.5921], ["Ge", 0.5744, 0.1545, 0.1319], ["Sc", 0.3673, 0.3981, 0.599], ["O", 0.4304, 0.3131, 0.452], ["Sc", 0.2094, 0.4958, 0.8915], ["Sc", 0.3804, 0.015, 0.9535], ["Sc", 0.1126, 0.6115, 0.127], ["O", 0.3465, 0.3257, 0.1074], ["O", 0.6797, 0.6228, 0.6581], ["O", 0.1039, 0.7535, 0.5957], ["Sc", 0.6313, 0.815, 0.0019], ["O", 0.3469, 0.0662, 0.1316], ["Sc", 0.2145, 0.1888, 0.1674], ["O", 0.7003, 0.9199, 0.872], ["O", 0.601, 0.0018, 0.129], ["O", 0.8459, 0.0176, 0.7244], ["O", 0.1363, 0.6644, 0.9381], ["O", 0.5232, 0.2261, 0.2602], ["Sc", 0.4017, 0.3665, 0.2858], ["O", 0.8561, 0.7689, 0.7259], ["Ge", 0.7794, 0.359, 0.1924], ["O", 0.5912, 0.6672, 0.8675], ["O", 0.9296, 0.96, 0.9768], ["O", 0.5047, 0.1803, 0.9841], ["Sc", 0.0981, 0.0189, 0.9228], ["Sc", 0.3011, 0.7515, 0.9503], ["Sc", 0.6086, 0.5208, 0.5313], ["O", 0.6952, 0.1887, 0.5226], ["Ge", 0.196, 0.2304, 0.7798], ["Ge", 0.3831, 0.9655, 0.6545], ["O", 0.2654, 0.1258, 0.8691], ["O", 0.4893, 0.0032, 0.3619], ["O", 0.7156, 0.9129, 0.4439], ["O", 0.0891, 0.5568, 0.3058], ["O", 0.2357, 0.0038, 0.6425], ["Ge", 0.3497, 0.6736, 0.2878], ["O", 0.7046, 0.2383, 0.1072], ["O", 0.8857, 0.7492, 0.425], ["Sc", 0.045, 0.4233, 0.6641], ["Ge", 0.8619, 0.8854, 0.8429], ["O", 0.8982, 0.9614, 0.2641], ["O", 0.1765, 0.5503, 0.7189], ["O", 0.2187, 0.2932, 0.6413], ["Ge", 0.4204, 0.3172, 0.9719], ["Ge", 0.8052, 0.8529, 0.3353], ["O", 0.0642, 0.1192, 0.7579], ["Sc", 0.5385, 0.8601, 0.4553], ["O", 0.4426, 0.5444, 0.2947], ["O", 0.8685, 0.2844, 0.2914], ["Sc", 0.5381, 0.1623, 0.4467], ["O", 0.4911, 0.0644, 0.5942], ["O", 0.0338, 0.8831, 0.794], ["O", 0.5523, 0.4111, 0.9761], ["O", 0.5383, 0.3895, 0.6458], ["Sc", 0.0525, 0.6959, 0.7622], ["Sc", 0.6955, 0.3189, 0.6635], ["O", 0.115, 0.0999, 0.2726], ["O", 0.0225, 0.7521, 0.1965], ["O", 0.3337, 0.3504, 0.8465], ["O", 0.7375, 0.4303, 0.8167], ["O", 0.3986, 0.8286, 0.5732], ["O", 0.0798, 0.9105, 0.4307], ["Sc", 0.7586, 0.7602, 0.5702], ["O", 0.2549, 0.7145, 0.4036], ["Sc", 0.8604, 0.2716, 0.4683], ["Ge", 0.9077, 0.1598, 0.7587], ["O", 0.3361, 0.7354, 0.7748], ["O", 0.095, 0.3458, 0.8339], ["O", 0.7509, 0.4183, 0.5187], ["O", 0.8287, 0.7481, 0.9567], ["O", 0.4545, 0.8516, 0.0216], ["Sc", 0.0751, 0.946, 0.6175], ["O", 0.1175, 0.4524, 0.0454], ["Ge", 0.1381, 0.4343, 0.3926], ["Ge", 0.0117, 0.0334, 0.36], ["O", 0.8848, 0.2157, 0.9027], ["Sc", 0.0675, 0.7352, 0.387], ["O", 0.2297, 0.915, 0.9658], ["Sc", 0.7224, 0.2985, 0.928], ["O", 0.9579, 0.1058, 0.486], ["O", 0.3689, 0.5697, 0.9586], ["O", 0.6741, 0.1878, 0.7905], ["Sc", 0.903, 0.8347, 0.1023], ["O", 0.8968, 0.2814, 0.6618], ["O", 0.6353, 0.6838, 0.4353], ["Sc", 0.5051, 0.7199, 0.7063], ["O", 0.5854, 0.6464, 0.088], ["O", 0.8502, 0.4011, 0.0582], ["O", 0.4712, 0.7765, 0.2895], ["O", 0.2194, 0.3366, 0.2987], ["Sc", 0.7821, 0.6015, 0.8061], ["O", 0.6189, 0.8527, 0.6368], ["O", 0.6847, 0.4674, 0.2506], ["Ge", 0.5226, 0.5674, 0.9702], ["O", 0.0198, 0.3873, 0.484], ["O", 0.0975, 0.1743, 0.036], ["Sc", 0.621, 0.6309, 0.2623], ["O", 0.2412, 0.4934, 0.4964], ["O", 0.436, 0.588, 0.5979], ["O", 0.4604, 0.9642, 0.7938], ["Sc", 0.6373, 0.0228, 0.7258], ["O", 0.9454, 0.5504, 0.7448], ["O", 0.7445, 0.7858, 0.2036], ["Sc", 0.4459, 0.9385, 0.2033], ["O", 0.275, 0.6879, 0.1515]]}, "structure_after_r2scan": {"lattice_angstrom": [[11.171, -0.02, 0.01], [-0.02, 11.109, -0.37], [0.01, -0.37, 11.194]], "sites_fractional": [["Sc", 0.0062, 0.3207, 0.0015], ["Sc", 0.2742, 0.6662, 0.5893], ["Ge", 0.5722, 0.1529, 0.1269], ["Sc", 0.3647, 0.3995, 0.6023], ["O", 0.4264, 0.3153, 0.45], ["Sc", 0.2103, 0.4893, 0.8891], ["Sc", 0.3747, 0.0141, 0.9526], ["Sc", 0.1143, 0.6122, 0.128], ["O", 0.3465, 0.3235, 0.1082], ["O", 0.6756, 0.6275, 0.6577], ["O", 0.1036, 0.7458, 0.595], ["Sc", 0.63, 0.8211, 0.0079], ["O", 0.3573, 0.0716, 0.1317], ["Sc", 0.2129, 0.1823, 0.171], ["O", 0.6969, 0.9211, 0.8762], ["O", 0.6021, 0.9987, 0.1265], ["O", 0.8444, 0.0097, 0.7257], ["O", 0.1336, 0.6613, 0.9404], ["O", 0.5248, 0.227, 0.2599], ["Sc", 0.3996, 0.3665, 0.2873], ["O", 0.8563, 0.7667, 0.7273], ["Ge", 0.7774, 0.3611, 0.1909], ["O", 0.587, 0.6685, 0.8671], ["O", 0.9259, 0.9595, 0.9816], ["O", 0.504, 0.1751, 0.979], ["Sc", 0.0934, 0.0206, 0.9246], ["Sc", 0.2964, 0.7526, 0.9498], ["Sc", 0.6068, 0.5191, 0.5268], ["O", 0.6972, 0.1996, 0.5057], ["Ge", 0.1942, 0.2193, 0.7721], ["Ge", 0.3869, 0.9704, 0.6527], ["O", 0.2571, 0.1245, 0.8725], ["O", 0.492, 0.0043, 0.3615], ["O", 0.7198, 0.9151, 0.4507], ["O", 0.0914, 0.5545, 0.3055], ["O", 0.2398, 0.0091, 0.6452], ["Ge", 0.3503, 0.6764, 0.2874], ["O", 0.7014, 0.2394, 0.1007], ["O", 0.8838, 0.7458, 0.4237], ["Sc", 0.041, 0.4149, 0.6684], ["Ge", 0.8573, 0.8855, 0.847], ["O", 0.902, 0.9595, 0.2683], ["O", 0.1788, 0.5416, 0.7167], ["O", 0.2202, 0.2847, 0.6388], ["Ge", 0.4197, 0.3135, 0.9722], ["Ge", 0.8105, 0.8538, 0.3397], ["O", 0.0596, 0.1118, 0.7515], ["Sc", 0.5425, 0.866, 0.457], ["O", 0.4402, 0.5456, 0.2895], ["O", 0.8741, 0.2946, 0.2832], ["Sc", 0.5369, 0.1667, 0.4453], ["O", 0.4989, 0.0634, 0.5948], ["O", 0.0384, 0.8784, 0.7984], ["O", 0.5495, 0.4117, 0.9751], ["O", 0.5384, 0.3887, 0.6409], ["Sc", 0.0573, 0.6897, 0.7653], ["Sc", 0.6975, 0.324, 0.6605], ["O", 0.1364, 0.0648, 0.267], ["O", 0.0176, 0.7489, 0.2012], ["O", 0.3362, 0.343, 0.8463], ["O", 0.7348, 0.4364, 0.8197], ["O", 0.402, 0.8275, 0.5728], ["O", 0.069, 0.9118, 0.4442], ["Sc", 0.7583, 0.7587, 0.5698], ["O", 0.2553, 0.718, 0.4051], ["Sc", 0.8601, 0.2798, 0.459], ["Ge", 0.9027, 0.1582, 0.7529], ["O", 0.3293, 0.7396, 0.7733], ["O", 0.0951, 0.3386, 0.8336], ["O", 0.7566, 0.4274, 0.5266], ["O", 0.821, 0.7489, 0.957], ["O", 0.4497, 0.852, 0.0176], ["Sc", 0.081, 0.9352, 0.6292], ["O", 0.1235, 0.4513, 0.0436], ["Ge", 0.1375, 0.4364, 0.3925], ["Ge", 0.0226, 0.0325, 0.3602], ["O", 0.886, 0.2172, 0.9], ["Sc", 0.0663, 0.732, 0.3923], ["O", 0.2233, 0.9187, 0.9728], ["Sc", 0.7242, 0.3064, 0.9267], ["O", 0.9632, 0.129, 0.4683], ["O", 0.3676, 0.5729, 0.952], ["O", 0.6836, 0.1915, 0.7817], ["Sc", 0.9044, 0.8335, 0.1053], ["O", 0.8966, 0.278, 0.6598], ["O", 0.631, 0.6843, 0.4372], ["Sc", 0.5057, 0.7262, 0.7092], ["O", 0.5853, 0.6507, 0.0869], ["O", 0.8484, 0.4061, 0.0601], ["O", 0.473, 0.779, 0.2892], ["O", 0.2142, 0.3283, 0.2989], ["Sc", 0.7785, 0.6075, 0.8054], ["O", 0.6209, 0.8547, 0.6384], ["O", 0.6795, 0.467, 0.2565], ["Ge", 0.5212, 0.5689, 0.9661], ["O", 0.0211, 0.397, 0.4864], ["O", 0.0899, 0.1744, 0.0458], ["Sc", 0.6197, 0.6332, 0.2605], ["O", 0.2508, 0.4938, 0.4892], ["O", 0.4375, 0.5873, 0.6009], ["O", 0.4605, 0.9659, 0.793], ["Sc", 0.637, 0.0197, 0.7344], ["O", 0.946, 0.5487, 0.7513], ["O", 0.7461, 0.7847, 0.2069], ["Sc", 0.4428, 0.9386, 0.2027], ["O", 0.2747, 0.6932, 0.1535]]}, "run_times": ["r²SCAN and HSE06 on the channel's crystal in our DFT code (4 atoms): 11 s on 16 vCPUs (Intel Xeon).", "melt and quench of the insulator on the channel with PET-MAD, 10 runs (291 atoms): 584 to 1,786 s each on 16 vCPUs (AMD EPYC, Intel Xeon).", "r²SCAN relaxation of the stack in our DFT code, 10 runs (381 atoms): 307 to 1,155 s each on 16 vCPUs (AMD EPYC, Intel Xeon).", "melt, quench and vibrations of the glass with PET-MAD, on its energy's gradient, 6 runs (106 atoms): 1,898 to 2,039 s each on 4 vCPUs (Intel Xeon).", "r²SCAN relaxation of the glass in our DFT code, 6 runs (106 atoms): 82 to 439 s each on 16 vCPUs (AMD EPYC, Intel Xeon).", "levels of the glass in our DFT code, once with HSE06 and twice with dielectric-dependent PBE0, 6 runs (106 atoms): 252 to 472 s each on 16 vCPUs (AMD EPYC, Intel Xeon)."]}